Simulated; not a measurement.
{"formula": "Na4FeO4", "space_group": "P-1", "property": "electronic permittivity and Born charges", "method": {"name": "HSE06 perturbation theory, with the ions held, on the structure from r²SCAN+U (U = 2.5 eV on Fe), in its magnetic order", "program": "dft", "known_error": "In our tests of HSE06 on 15 magnetic insulators, beside four in which it gave no value or didn't finish, the electronic permittivity was typically 6% from the measured one, and no crystal's mean error was much over 10%, except in two compounds of Eu, whose values were 20 and 51% too high."}, "notes": ["The indices and the reflectance, at normal incidence, hold well below the gap and above the vibrations, and the polarisability is by Clausius and Mossotti's relation. A single permittivity is a mean over directions, and the single index and the reflectance follow from the mean electronic permittivity. The principal indices are listed lowest first, and the birefringence is their spread.", "Tensors have x along a and y in the plane of a and b, and a Born tensor is that of the atom at its site's listed position, with a row for each direction of the field. An element's sites are numbered in the structure's order.", "The structure's stability wasn't tested in HSE06.", "The remaining notes are on the crystal's structure and ground state.", "In our tests on oxides, the gap in r²SCAN with a U missed measured ones by 0.5 eV on average, and was about as often too wide as too narrow.", "r²SCAN+U can choose the wrong magnetic order, or give one to a crystal that really has none."], "caution": "Some of these results are doubtful; see the notes after them.", "structure": {"cell": {"a": 5.728, "b": 5.734, "c": 8.14, "alpha": 72.28, "beta": 88.15, "gamma": 69.52}, "sites": [["Na", "2i", 0.2093, 0.0967, 0.3652], ["Na", "2i", 0.2295, 0.7504, 0.1655], ["Na", "2i", 0.2614, 0.2977, 0.9814], ["Na", "2i", 0.2774, 0.4519, 0.567], ["Fe", "2i", 0.2796, 0.9085, 0.748], ["O", "2i", 0.0297, 0.1888, 0.615], ["O", "2i", 0.0984, 0.7443, 0.8918], ["O", "2i", 0.4744, 0.0671, 0.7991], ["O", "2i", 0.4946, 0.3364, 0.3278]], "relaxed_in": "r²SCAN+U (U = 2.5 eV on Fe)", "starting_structure": "a measured one from the Crystallography Open Database"}, "values": {"electronic_permittivity": 3.06, "refractive_index": 1.75, "principal_refractive_indices": [1.652, 1.775, 1.813], "birefringence": 0.162, "reflectance_below_the_gap": 0.074, "electronic_polarisability_Å3_per_formula_unit": 11.5, "electronic_permittivity_tensor": [[3.28, -0.02, -0.05], [-0.02, 3.13, -0.09], [-0.05, -0.09, 2.75]], "born_charges_e": [{"site": "Na1", "mean": 0.97, "tensor": [[1.27, 0.07, -0.02], [-0.01, 0.61, 0.02], [-0.01, 0.06, 1.04]]}, {"site": "Na2", "mean": 1.12, "tensor": [[1.16, -0.18, -0.02], [-0.08, 1.19, -0.01], [0.07, 0.11, 1.01]]}, {"site": "Na3", "mean": 1.08, "tensor": [[1.06, 0.11, 0.18], [0.04, 1.05, -0.01], [-0.07, -0.08, 1.12]]}, {"site": "Na4", "mean": 1.14, "tensor": [[0.9, -0.06, -0.17], [0.06, 1.44, 0.01], [0.01, -0.09, 1.07]]}, {"site": "Fe", "mean": 2.67, "tensor": [[3.22, -0.04, -0.14], [-0.07, 2.73, -0.2], [-0.17, -0.16, 2.05]]}, {"site": "O1", "mean": -1.73, "tensor": [[-1.56, 0.74, -0.62], [0.69, -1.88, 0.68], [-0.49, 0.55, -1.74]]}, {"site": "O2", "mean": -1.77, "tensor": [[-2.25, -0.43, 0.87], [-0.49, -1.16, 0.4], [0.8, 0.24, -1.91]]}, {"site": "O3", "mean": -1.71, "tensor": [[-2.37, -0.94, -0.48], [-0.89, -1.49, -0.35], [-0.27, -0.28, -1.26]]}, {"site": "O4", "mean": -1.76, "tensor": [[-1.41, 0.73, 0.39], [0.74, -2.5, -0.55], [0.13, -0.36, -1.39]]}]}, "ground_state": {"method": "r²SCAN+U", "program": "dft", "energy_above_hull_meV_per_atom": 0, "magnetic_order": "antiferromagnetic"}, "notes_on_the_results": {"notes": ["Where the gap without exact exchange is narrow or closed, as it is here, HSE06's electronic permittivity can be far off."]}, "run_times": {"this_property": ["HSE06 single point (36 atoms, 24 k-points, spin-polarised): 22 min on 16 vCPUs (AMD EPYC).", "HSE06 DFPT permittivity and Born charges with their ground state (36 atoms, 24 k-points, further k-points of its own for the field's response, spin-polarised): 13 min on 32 vCPUs (AMD EPYC).", "Together these used 13 vCPU-hours."]}}